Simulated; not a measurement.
{"formula": "C8H10Cl2O2Ru", "space_group": "P-1", "property": "band gap under pressure", "method": {"name": "r²SCAN+rVV10, from cells of slightly less and more volume with the shape and atoms relaxed, at 0 K", "program": "dft", "known_error": "In our tests of r²SCAN on nine mostly stiff crystals without moments, the gap's dE/d ln V was on average 1.0 eV from the measured one and its dE/dP 7 meV per GPa, though a soft crystal's error per GPa can be many times that."}, "notes": ["Its molecules, chains or layers are only weakly bound to one another, so the modulus, and any slope per GPa, is rough.", "The remaining notes are on the crystal's structure and ground state.", "In a crystal of molecules, the gap in r²SCAN+rVV10 was typically 35 to 45% narrower than by G₀W₀ in our tests."], "caution": "Some of these results are doubtful; see the notes after them.", "structure": {"cell": {"a": 5.94, "b": 9.633, "c": 9.606, "alpha": 115.67, "beta": 108.65, "gamma": 93.11}, "sites": [["Ru", "2i", 0.1107, 0.2176, 0.1062], ["H", "2i", 0.0072, 0.4931, 0.3592], ["H", "2i", 0.1626, 0.8226, 0.3216], ["H", "2i", 0.1217, 0.5372, 0.1495], ["H", "2i", 0.1845, 0.0928, 0.4307], ["H", "2i", 0.2159, 0.3411, 0.7729], ["H", "2i", 0.2236, 0.1401, 0.7156], ["H", "2i", 0.3859, 0.774, 0.848], ["H", "2i", 0.4395, 0.41, 0.053], ["H", "2i", 0.4543, 0.2334, 0.5976], ["H", "2i", 0.5095, 0.1815, 0.3606], ["C", "2i", 0.1481, 0.442, 0.3197], ["C", "2i", 0.1513, 0.2197, 0.6678], ["C", "2i", 0.217, 0.469, 0.2039], ["C", "2i", 0.2634, 0.3457, 0.3853], ["C", "2i", 0.2554, 0.2088, 0.5413], ["C", "2i", 0.3959, 0.3981, 0.149], ["C", "2i", 0.4345, 0.2664, 0.3246], ["C", "2i", 0.4987, 0.2947, 0.2078], ["O", "2i", 0.1073, 0.8217, 0.4066], ["O", "2i", 0.1832, 0.327, 0.4919], ["Cl", "2i", 0.1468, 0.9814, 0.8835], ["Cl", "2i", 0.2517, 0.7868, 0.1044]], "relaxed_in": "r²SCAN+rVV10", "starting_structure": "a measured one from the Crystallography Open Database"}, "values": {"gap_slope_with_pressure_meV_per_GPa": 11.1, "gap_slope_with_log_volume_eV": -0.17, "least_direct_gap_slope_with_log_volume_eV": -0.17, "hydrostatic_bulk_modulus_GPa": 15.6}, "ground_state": {"method": "r²SCAN+rVV10", "program": "dft", "energy_above_hull_meV_per_atom": 176, "band_gap_eV": 2.36, "magnetic_order": "none"}, "notes_on_the_results": {"notes": ["With 2% less and more volume (steps of 0.02 in ln V), and the shape and atoms relaxed, the pressure changes by +0.34 and −0.29 GPa, which is a bulk modulus of 15.6 GPa. Each 1% of volume changes a by 0.54%, b by 0.24% and c by 0.19%, and the angles too.", "The r²SCAN+rVV10 gap changes by +4 meV when squeezed and by −3 meV when stretched, so dE/d ln V is −0.17 eV and dE/dP is 11.1 meV per GPa.", "The gap stays direct, so the least direct gap has nearly the same slope.", "A slope of under 1 eV in the volume is within the method's error, so even its sign is unsure."]}, "run_times": {"this_property": ["r²SCAN+rVV10 relaxation in a fixed cell, 11 runs (46 atoms, 96 k-points): from 17 s (1 step) to 2.5 min (10 steps) on 16 vCPUs, summing to 14 min.", "r²SCAN+rVV10 single point with band energies, 3 runs (46 atoms, bands at 79 k-points): from 22 s (24 k-points) to 71 s (36 k-points) on 16 vCPUs (Intel Xeon), summing to 2.0 min.", "Together these used 4.3 vCPU-hours."]}}